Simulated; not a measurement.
{"formula": "Ca3MgSe4", "space_group": "P4/mmm", "property": "orbital make-up of the electronic states", "method": {"name": "r²SCAN+rVV10, with Löwdin's projections of the states", "program": "our DFT code", "known_error": "In our tests on 61 crystals, our DFT code and VASP agreed within 0.05 eV on a centre and 1 point on a share nine times in ten, but another choice of orbitals often changes a share by 10 to 60% of itself, and typically moves a centre by 0.1 eV, or by 0.3 for an early metal's d and 0.7 for a metal's p."}, "notes": ["Our DFT code projects the states on free atoms' orbitals, made orthogonal by Löwdin's method, and our own script averages over energy, so counts and shares are approximate.", "A shell's centre is the mean energy of the middle 80% of its filled states, over all its element's atoms, and its marks are the means around their 10% and 90% points. Its count includes its share of the bonds, so a formally empty shell has one too.", "Energies are from the valence-band top, and states are counted down to −17 eV. A shell may have gaps between its marks, so its centre is a mean and needn't be a level. Weight in a distant band can pull a mark far out, and the centre too.", "The shares of the highest filled and the lowest empty state are means over any states that are degenerate with them. Those within 0.3 eV can differ, since a flatter band nearby can outweigh that state.", "The rest of the states lies in shells that aren't named, such as most elements' outer s, or in no orbital, as between the atoms. Most metals' empty p shells aren't projected on, so their neighbours' counts and shares take in part of that weight.", "The empty d shell of Ca is projected on for the shares, and not for the counts.", "The d shell of Ca is wide enough to take in part of the neighbours' states, so its weight in the filled states can be too high.", "These states are calculated without spin–orbit coupling, which would split Se 4p.", "The remaining notes are on the crystal's structure and ground state.", "The gap in r²SCAN+rVV10 is typically 20 to 30% too narrow, by our tests."], "values": {"filled_shells": {"Se 4p": {"electrons_per_atom": 5.4, "centre_eV": -1.68, "lower_mark_eV": -3.0, "upper_mark_eV": -0.7}}, "shares_within_0.3_eV_of_the_valence_band_top_percent": {"Se 4p": 95, "Ca 3d": 4, "the rest": 1}, "shares_within_0.3_eV_of_the_conduction_band_bottom_percent": {"Ca 3d": 90, "Se 4p": 2, "the rest": 8}, "shares_of_the_highest_filled_state_percent": {"Se 4p": 99, "the rest": 1}, "shares_of_the_lowest_empty_state_percent": {"Ca 3d": 93, "the rest": 7}}, "structure": {"cell": {"a": 4.118, "c": 11.569}, "sites": [["Ca", "1a", 0, 0, 0], ["Ca", "2h", 0.5, 0.5, 0.2546], ["Mg", "1b", 0, 0, 0.5], ["Se", "1c", 0.5, 0.5, 0], ["Se", "1d", 0.5, 0.5, 0.5], ["Se", "2g", 0, 0, 0.2596]], "relaxed_in": "r²SCAN+rVV10", "starting_structure": "a calculated one, made by putting other elements into a structure from the Materials Project or the Crystallography Open Database and relaxing it with the learned potential PET-OMat"}, "ground_state": {"method": "r²SCAN+rVV10", "program": "our DFT code", "energy_above_hull_meV_per_atom": 34, "magnetic_order": "none"}, "run_times": {"this_property": ["Our DFT code, r²SCAN+rVV10 single point with density of states, 2 runs (8 atoms, 108 k-points, 980-point k-mesh for the density of states): 8 to 13 s each on 16 vCPUs (AMD EPYC).", "Of these, the runs added for the analysis of the shells (methods run: r²SCAN+rVV10) used 3.5 vCPU-minutes.", "Of these, the runs added for the analysis of the band edges (methods run: r²SCAN+rVV10) used 2.1 vCPU-minutes.", "A calculation may also rest on runs that weren't added for it."]}}